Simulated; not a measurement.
{"formula": "CaZn2GaAl", "space_group": "Imm2", "property": "plasma frequency and Fermi velocity", "method": {"name": "r²SCAN", "program": "The DFT code and BoltzTraP2 26.3.1", "known_error": "In our tests on 28 metals, its plasma frequencies missed the measured ones by 13% in the median and were mostly too high, most of all in the magnets Fe and FeSn, at 1.7 and 2.6 times the measured."}, "notes": ["BoltzTraP2 interpolated the bands from 331 irreducible k-points. The sums over the Fermi surface are at 300 K, without spin–orbit coupling. The plasma frequency is Drude's, unscreened. All electrons are taken to have one mean free path λ, which isn't calculated. Correlations that make electrons heavier are left out."], "structure": {"cell": {"a": 4.106, "b": 4.123, "c": 11.138}, "sites": [["Ca", "2a", 0, 0, 0], ["Zn", "2a", 0, 0, 0.3879], ["Zn", "2b", 0, 0.5, 0.7496], ["Ga", "2a", 0, 0, 0.6097], ["Al", "2b", 0, 0.5, 0.2505]], "relaxed_in": "r²SCAN", "starting_structure": "a calculated one from the Alexandria database"}, "values": {"plasma_frequency_eV": 5.93, "rms_fermi_velocity_1e5_m_per_s": 8.55, "resistivity_times_mean_free_path_1e-16_ohm_m2": 12.4, "lowest_plasma_frequency_eV": 5.75, "highest_plasma_frequency_eV": 6.06, "resistivity_times_mean_free_path_along_best_axis_1e-16_ohm_m2": 12.3, "resistivity_times_mean_free_path_along_worst_axis_1e-16_ohm_m2": 12.5}, "ground_state": {"method": "r²SCAN", "program": "dft", "energy_above_hull_meV_per_atom": 5, "magnetic_order": "none"}, "notes_on_the_results": {"notes": ["The plasma frequency is 6.06 eV along b, 5.99 along a and 5.75 along c, with a root mean square of 5.93. On their own k-mesh, these sums have 0.35 states per eV and atom at the Fermi level.", "The resistivity times λ is 12.3 × 10⁻¹⁶ Ω m² along c, 12.4 along a and 12.5 along b, with a harmonic mean of 12.4."]}, "run_times": {"this_property": ["r²SCAN single point with band energies, 3 runs (5 atoms, 480 k-points): from 19 s (bands at 152 k-points) to 21 s (bands at 320 k-points) on 4 vCPUs (AMD EPYC), summing to 61 s.", "BoltzTraP2, band interpolation and Boltzmann transport, 2 runs (5 atoms, 3 bands): 9 s (331 irreducible k-points) and 10 s (152 irreducible k-points) on 4 vCPUs (AMD EPYC).", "Together these used 5.3 vCPU-minutes."]}}